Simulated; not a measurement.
{"formula": "La(OH)2Cl", "space_group": "Pnma", "property": "refractive index and optical absorption", "method": {"name": "r²SCAN by independent particles, moved to HSE06's gap, without excitons, local fields, phonons or spin–orbit coupling", "program": "dft", "known_error": "In our tests on 54 crystals with direct gaps over 1.2 eV, it missed the refractive index measured below the gap by 3% on average, while Abbe numbers were about a quarter too high, and absorption near the edge was often only half the measured."}, "notes": ["r²SCAN misplaces the f levels of La, so the transitions from or to them are unreliable.", "The onsets share the error of HSE06's gap. In our tests on 19 crystals other than halides to which it gave over 6 eV, HSE06 missed the measured gap, mostly an edge of absorption, by 0.65 eV on average, and was usually too narrow.", "The remaining notes are on the crystal's structure and ground state.", "The gap in r²SCAN is typically 20 to 30% too narrow, by our tests."], "structure": {"cell": {"a": 12.691, "b": 3.986, "c": 6.326}, "sites": [["La", "4c", 0.0671, 0.25, 0.2465], ["O", "4c", 0.0419, 0.25, 0.6364], ["O", "4c", 0.4171, 0.25, 0.4999], ["H", "4c", 0.11, 0.25, 0.7053], ["H", "4c", 0.3479, 0.25, 0.4363], ["Cl", "4c", 0.2755, 0.25, 0.9373]], "relaxed_in": "r²SCAN", "starting_structure": "a guess, made by putting other elements into another crystal's structure, and relaxing or resizing it with learned potentials"}, "values": {"refractive_index_at_long_wavelengths": 1.8, "electronic_permittivity": 3.24, "refractive_index_at_589_nm": 1.82, "refractive_index_at_589_nm_by_polarisation": {"along a": 1.82, "along b": 1.83, "along c": 1.81}, "birefringence_at_long_wavelengths": 0.019, "birefringence_at_589_nm": 0.02, "abbe_number": 51, "onset_of_direct_absorption_at_1_per_μm_eV": 6.61, "onset_above_band_gap_eV": 0.28, "onset_of_direct_absorption_at_10_per_μm_eV": 6.92, "direct_absorption_at_589_nm_per_μm": 0, "efficiency_of_an_ideal_solar_cell_0.5_μm_thick_by_direct_absorption_percent": 0.0}, "ground_state": {"method": "r²SCAN", "program": "dft", "energy_above_hull_meV_per_atom": 0, "magnetic_order": "none"}, "notes_on_the_results": {"notes": ["Every transition is moved up by 1.23 eV, which makes the least direct gap 6.33 eV, as in HSE06. That is also its band gap.", "The transition across r²SCAN's least direct gap, at Γ, is forbidden or nearly so: its Kane energy 2|p|²/m is under 0.01 eV. The first transition at that point whose mean Kane energy is 1 eV or more lies 1.17 eV higher.", "Some polarisation reaches 1 per μm at 6.59 eV, and at 6.75 eV all of them do, a spread of 0.16 eV. By axis, it is first reached at 6.75 eV along a, 6.59 eV along b and 6.66 eV along c.", "Up to 13 eV, the mean ε₂, smoothed by 0.1 eV, has a peak of 6.1 at 9.9 eV."]}, "run_times": {"this_property": ["HSE06 single point with band energies (24 atoms, 30 k-points, bands at 6 k-points): 10 s on 16 vCPUs (AMD EPYC).", "r²SCAN single point with independent-particle optics (24 atoms, 60 k-points, 30-point k-mesh for the optics, 182 bands, k·p interpolation between the k-points): 2.3 min on 4 vCPUs (Intel Xeon).", "r²SCAN single point with independent-particle optics (24 atoms, 60 k-points, 1 k-point for the optics, 93 empty bands): 45 s on 4 vCPUs (Intel Xeon).", "Together these used 15 vCPU-minutes."]}}